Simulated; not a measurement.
{"formula": "La2MnIr4Ge3", "space_group": "P-4m2", "property": "electric field gradients and quadrupole couplings", "method": {"name": "r²SCAN", "program": "dft", "known_error": "These runs use the DFT code's usual PAW data, as the ground state did."}, "notes": ["The gradients are for atoms at rest. Vzz is the tensor's principal value of largest size. A coupling is the size of eQVzz/h, for the isotope's tabulated quadrupole moment Q (Stone, IAEA, INDC(NDS)-0833, 2021). A site's number counts its element's sites in the structure's order.", "Spin–orbit coupling is left out, which can move the gradients at and beside Ir. In our tests it moved some heavy elements' by next to nothing, and Bi's in Bi₂Se₃ by over half.", "The gradients are those of the magnetic state, whose order, uneven filling of the orbitals or slight distortion can give a site a gradient or an asymmetry that the structure's symmetry forbids. Where it makes a site's atoms differ, the largest is given. An NQR line leaves out the hyperfine field of that order, which would split it.", "The remaining notes are on the crystal's structure and ground state.", "r²SCAN can give a metal moments that are too large, or that the real one lacks, and can choose the wrong order."], "caution": "Some of these results are doubtful; see the notes after them.", "values": {"sites": {"La": {"Vzz_1e21_V_per_m2": 3.21, "asymmetry": 0.99, "isotope": "139La", "quadrupole_coupling_size_MHz": 16.0, "highest_NQR_line_MHz": 3.06}, "Mn": {"Vzz_1e21_V_per_m2": 1.96, "asymmetry": 0.0, "isotope": "55Mn", "quadrupole_coupling_size_MHz": 15.7, "highest_NQR_line_MHz": 4.7}, "Ir1": {"Vzz_1e21_V_per_m2": 8.57, "asymmetry": 0.0, "Vzz_axis": "along c", "isotope": "191Ir", "quadrupole_coupling_size_MHz": 169, "highest_NQR_line_MHz": 84.6}, "Ir2": {"Vzz_1e21_V_per_m2": 3.97, "asymmetry": 0.0, "Vzz_axis": "along c", "isotope": "191Ir", "quadrupole_coupling_size_MHz": 78.2, "highest_NQR_line_MHz": 39.1}, "Ir3": {"Vzz_1e21_V_per_m2": 22.8, "asymmetry": 0.32, "Vzz_axis": "at right angles to c", "isotope": "191Ir", "quadrupole_coupling_size_MHz": 449, "highest_NQR_line_MHz": 228}, "Ge1": {"Vzz_1e21_V_per_m2": -3.24, "asymmetry": 0.0, "isotope": "73Ge", "quadrupole_coupling_size_MHz": 15.3, "highest_NQR_line_MHz": 2.56}, "Ge2": {"Vzz_1e21_V_per_m2": -4.47, "asymmetry": 0.02, "isotope": "73Ge", "quadrupole_coupling_size_MHz": 21.2, "highest_NQR_line_MHz": 3.53}}}, "structure": {"cell": {"a": 4.231, "c": 10.432}, "sites": [["La", "2g", 0, 0.5, 0.2502], ["Mn", "1a", 0, 0, 0], ["Ir", "1c", 0.5, 0.5, 0.5], ["Ir", "1d", 0, 0, 0.5], ["Ir", "2g", 0, 0.5, 0.8675], ["Ge", "1b", 0.5, 0.5, 0], ["Ge", "2g", 0, 0.5, 0.6279]], "relaxed_in": "r²SCAN", "starting_structure": "a calculated one from the Alexandria database"}, "ground_state": {"method": "r²SCAN", "program": "dft", "energy_above_hull_meV_per_atom": 0, "magnetic_order": "antiferromagnetic"}, "notes_on_the_results": {"notes": ["By Löwdin's projections in the DFT code, Ir1's d orbitals hold 8.07 electrons, and dxy + dx²−y² − (dxz + dyz)/2 − dz² is −0.18, with z along the axis of Vzz; Ir2's d orbitals hold 8.07 electrons, and dxy + dx²−y² − (dxz + dyz)/2 − dz² is −0.17, with z along the axis of Vzz; Ir3's d orbitals hold 8.18 electrons, and dxy + dx²−y² − (dxz + dyz)/2 − dz² is −0.07, with z along the axis of Vzz. These counts move charge from anions to cations, so they compare only between sites with like neighbours, and to about 0.03 electron. A positive imbalance makes Vzz more positive, but uneven p orbitals, which aren't counted, often outweigh it.", "The gradient at Ir1, Ir2 and Ir3 is less sure than the known error says.", "At La, Mn, Ge1 and Ge2, a coarser mesh of k-points may change the gradient by up to a quarter, or by 0.04 × 10²¹ V/m² where it is small.", "Where the asymmetry is near 1, Vzz's sign and axis say little."]}, "run_times": {"this_property": ["r²SCAN single point with electric field gradients (20 atoms, 512 k-points, spin-polarised): 1.9 min on 16 vCPUs (Intel Xeon).", "r²SCAN single point with electric field gradients on a coarser k-mesh as a check (20 atoms, 243 k-points, spin-polarised): 5.1 min on 4 vCPUs (Intel Xeon).", "r²SCAN single point (20 atoms, 243 k-points, spin-polarised): 67 s on 16 vCPUs (AMD EPYC).", "Together these used 69 vCPU-minutes."]}}